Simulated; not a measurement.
{"formula": "Tl2RuBr2Cl4", "space_group": "C2/m", "property": "magnetic ground state among collinear orders", "method": {"name": "r²SCAN+rVV10", "program": "our DFT code", "known_error": "On insulators without a U in our tests, it told rightly whether a magnet has a net moment or is an antiferromagnet in 124 of 135, missed measured ordered moments by 0.4 μB on average, and gave an order to 9 of 22 that really have none. Its competing phases and elements may have used any of our builds. Put on one zero, their energies agreed within 0.13 meV per atom in nine of ten, but about one magnetic run in fifty ended in another state."}, "notes": ["The moments are spins alone, and a site's is that within a sphere whose radius is about 0.4 of its atom's shortest bond. That holds only a third to three quarters of a 4d or 5d ion's spin.", "A label such as Cl1 counts that element's sites, in the structure's order.", "The values with spin–orbit coupling rest on a further run, with no atom moved and the spins started along c. All the others leave it out.", "Without a U, the gap in r²SCAN+rVV10 of a compound with moments on an open d shell can be several times too narrow.", "The magnetic orders were compared without spin–orbit coupling, which is strong on Ru, and can change which is lowest."], "caution": "Some of these results are doubtful; see the notes after them.", "values": {"magnetic_order": "antiferromagnetic", "kind_of_order_is_decided_in_this_method": true, "net_moment_μB_per_formula_unit": 0.0, "site_moments_μB": {"Ru": [1.29, -1.29], "Cl1": [0.05, -0.05], "Cl2": [0.05, -0.05]}, "with_spin_orbit": {"sizes_of_spin_moments_μB": {"Ru": 1.27}}, "without_it_on_the_same_k_points": {"sizes_of_spin_moments_μB": {"Ru": 1.29}}, "list_of_orders": [{"order": "the ground state's order (spins opposed in all of the Ru–Ru pairs at 6.88 Å and half at 7.00 Å)", "energy_meV_per_magnetic_atom": -15.6}, {"order": "spins opposed in none of the Ru–Ru pairs at 6.88 Å and all at 7.00 Å", "energy_meV_per_magnetic_atom": -9.5}, {"order": "spins opposed in half of the Ru–Ru pairs at 6.88 Å and half at 7.00 Å", "energy_meV_per_magnetic_atom": -7.7}, {"order": "parallel spins", "energy_meV_per_magnetic_atom": 0}]}, "structure": {"cell": {"a": 9.701, "b": 10.256, "c": 6.812, "beta": 135.18}, "sites": [["Tl", "4h", 0, 0.2466, 0.5], ["Ru", "2a", 0, 0, 0], ["Br", "4g", 0, 0.2433, 0], ["Cl", "4i", 0.2086, 0, 0.48], ["Cl", "4i", 0.2671, 0, 0.0583]], "relaxed_in": "r²SCAN+rVV10", "starting_structure": "a calculated one from the Alexandria database"}, "ground_state": {"method": "r²SCAN+rVV10", "program": "our DFT code", "energy_above_hull_meV_per_atom": 0}, "repeats": [{"of": "relaxation and ground state", "report": ["VASP relaxed Tl₂RuBr₂Cl₄ again in r²SCAN+rVV10, from our DFT code's structure but with its own starting spins, with VASP's own PAW files and energies of the elements. Our DFT code's values are in brackets.", "It has space group C2/m (within 0.1 Å of space group I4/m), with a = 9.694 Å (9.701 Å), b = 10.252 Å (10.256 Å), c = 6.819 Å (6.812 Å), β = 135.06° (135.18°), where our DFT code's has space group C2/m, and no atom shifted by more than 0.010 Å within the cell.", "Formation energy: −0.940 eV per atom (−0.938).", "Volume: 26.59 Å³ per atom (26.55).", "Gap: 0.17 eV (0.17).", "Net moment: 0.00 μB per formula unit (0.00).", "Largest site moment: 1.29 μB (1.29).", "Magnetism: antiferromagnetic, with no net moment. Spins are opposed in all of the Ru–Ru pairs at 6.82 Å and in all at 6.85 Å. The spins form alternating (001) layers, 4.8 Å apart. The moments within atomic spheres, whose radii are about 0.4 of each atom's shortest bond and so grow with it, are Ru ±1.29, Cl1 ±0.05, Cl2 ±0.05 μB. With these spins parallel, the net moment is 2.00 μB per formula unit, which counts the spin outside the spheres too.", "This is the lowest state found from ten collinear starts. On the structure relaxed from parallel spins, rougher runs with fewer k-points give the states these energies in meV per Ru, by the share of Ru–Ru pairs that are opposed: this order (all at 6.82 Å, all at 6.83 Å and none at 6.98 Å), −9.8; none at 6.82 Å, none at 6.83 Å and all at 6.98 Å, −8.2; half at 6.82 Å, half at 6.83 Å and all at 6.98 Å, −7.1; half at 6.82 Å, half at 6.83 Å and half at 6.98 Å, −5.8; parallel, 0. With each relaxed and with the full k-points, this state lies 12.9 meV per Ru below parallel spins. The list leaves out further states, from −4.8 up."], "run_times": {"this_calculation": ["VASP, r²SCAN+rVV10 single point, 14 runs (light settings): from 2.6 min (18 atoms, 45 k-points) to 69 min (36 atoms, 32 k-points, spin-polarised) on 16 vCPUs, summing to 6.2 h.", "The learned potential PET-OMat, finite-difference Hessian to precondition DFT's relaxation, 6 runs: from 9 s (18 atoms) to 16 s (36 atoms) on 4 vCPUs, summing to 70 s.", "VASP, r²SCAN+rVV10 relaxation, 6 runs (spin-polarised): from 25 min (18 atoms, 108 k-points, 3 steps) to 4.4 h (36 atoms, 54 k-points, 3 steps) on 32 vCPUs, summing to 11 h.", "VASP, r²SCAN+rVV10 single point with band energies (18 atoms, 108 k-points, bands at 115 k-points, spin-polarised): 15 min on 32 vCPUs (AMD EPYC).", "Together these used 462 vCPU-hours."]}}], "notes_on_the_results": {"notes": ["By their coarse meshes of k-points, the list's energies can be several meV off.", "Spins are opposed in all of the Ru–Ru pairs at 6.81 Å and in all at 6.84 Å. The spins form alternating (001) layers, 4.8 Å apart. With its spins parallel, the net moment is 2.00 μB per formula unit, which counts the spin outside the spheres too.", "This is the lowest state found from six collinear starts. The list's distances and energies, per Ru, are from rougher runs with fewer k-points, on the structure to which parallel spins first relaxed. With the two compared states relaxed and with the full k-points, this state lies 12.9 meV per Ru below parallel spins. The list leaves out further states, from −2.3 up.", "Parallel spins gain 11.6 meV per Ru by a distortion that changes the crystal's symmetry, to which an opposed order led, and the comparison allows for that."]}}